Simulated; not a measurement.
{"formula": "HfMo2O8", "space_group": "C2/c", "property": "point defect", "of": {"defect": "Pm on Hf's site"}, "method": {"name": "r²SCAN supercell at one k-point, searched from several starting structures in PBEsol, corrected for its size, and set against HSE06's band edges, with the 4f electrons of Pm held in the core, as many as Pm³⁺ has", "program": "VASP 6.6.1, with our DFT code for the band edges and the permittivity, and pydefect 0.10.1 for the correction", "known_error": "This sort of defect wasn't checked systematically, but donors' levels deeper than 0.1 eV were 0.4 eV from measured ones on average, and anion vacancies' 0.6 eV; any level at which the 4f shell of Pm gains or loses an electron is missing, and so is any charge that needs one, and localised holes were up to 0.8 eV too deep; formation energies were 0.5 eV off for Schottky and Frenkel pairs, nearly all in halides, and a like calculation of neutral oxygen vacancies was 0.8 eV off."}, "notes": ["Charges from +1 to −1 were calculated, in a supercell of 88 atoms whose images lie 10.8 Å apart. There, at one mean-value k-point, away from Γ, VASP relaxed eight defect structures with PBEsol, and then, with r²SCAN, the best at each charge that the defect held. A relaxation stops, often at its first step in the second functional, once it is predicted to gain under 4 meV more in the first or 8 meV in the second, and that gain is counted. One that runs out of steps may have up to 50 meV left. The size correction (after Kumagai and Oba) uses a static permittivity of 10.8 to 15.3 by axis.", "The 4f electrons of Pm are held in the core, so any band edge, level or trapping that they would bring is left out.", "This Pm has no valence electron left to give once the defect's charge is −1, so at +1 the further holes are on the host's atoms, some of which may have formed a new bond. Only the nearest neighbours are listed, so longer bonds may be left out. In such a compound of Mo, HSE06's gap may be too wide as well as too narrow, and the levels' depths err with it. The edges' error also passes into the formation energies of charged states, and of those with a shallow or localised carrier.", "The remaining notes are on the crystal's structure and ground state.", "In a wide-gap oxide of Ti, V, Nb, Ta, Mo or W, the gap in r²SCAN is typically 0 to 15% below the measured edge of absorption, by our tests."], "caution": "Some of these results are doubtful; see the notes after them.", "values": {"host_band_gap_eV": 4.38, "stable_charges": [1, 0, -1], "transition_levels": [{"charges": "+1/0", "above_valence_band_eV": null, "below_conduction_band_eV": null}, {"charges": "0/-1", "above_valence_band_eV": 1.01, "below_conduction_band_eV": 3.37, "kind": "hole localised at the defect"}], "formation_energy_with_fermi_level_at_valence_band_top_eV": {"+1": 2.52, "0": 2.86, "-1": 3.87}, "formation_energy_with_fermi_level_in_mid_gap_eV": 1.69, "growth_for_these_energies": {"favours_the_defect": "most", "chemical_potentials_from_elements_at_0_K_eV": {"Pm": -9.02, "Hf": -9.27}, "in_equilibrium_with": ["O₂ gas at 1000 K and 1 bar", "solid MoO₃ from the Materials Project", "solid Pm₂Mo₃O₁₂ (structure by analogy)"]}, "unpaired_electrons_outside_4f_shells": {"+1": 0, "0": 1, "-1": 0}, "capture_of_a_carrier": {"charge_before": 0, "captures": "electron", "zero_phonon_line_eV": 3.37, "relaxation_energy_eV": 1.2, "mean_phonon_energy_meV": 62, "huang_rhys_factor": 19.2, "classical_barrier_to_nonradiative_capture_eV": 0.98, "emission_peak_if_radiative_eV": 2.17, "emission_width_at_300_K_eV": 0.7}}, "structure": {"cell": {"a": 11.453, "b": 7.882, "c": 7.444, "beta": 122.28}, "sites": [["Hf", "4e", 0, 0.0192, 0.25], ["Mo", "8f", 0.2179, 0.278, 0.7577], ["O", "8f", 0.0931, 0.1127, 0.58], ["O", "8f", 0.1333, 0.4629, 0.6639], ["O", "8f", 0.1451, 0.2034, 0.2873], ["O", "8f", 0.1534, 0.1644, 0.9381]], "relaxed_in": "r²SCAN", "starting_structure": "a calculated one from the Materials Project"}, "ground_state": {"method": "r²SCAN", "program": "our DFT code", "energy_above_hull_meV_per_atom": 0, "magnetic_order": "none"}, "notes_on_the_results": {"notes": ["Aligned by the mean electrostatic potential, HSE06's valence-band top lies 0.68 eV below r²SCAN's, and its conduction-band bottom 0.38 eV above r²SCAN's, whose gap is 3.31 eV with the supercell's settings. These values leave out spin–orbit coupling, which hardly changes the ground state's gap. Unless it is said below, a deep level stays put while those edges move, so its depth changes by that edge's shift.", "The level (+1/0) isn't settled, since if the localised hole comes out too deep, it comes out too near the valence band. The crossing (+1/−1) doesn't depend on that, and lies 0.68 eV above the valence-band top. At the level (0/−1) the hole is localised on a pair of O that were 2.30 Å apart. Its energy is taken from the orbital that it empties, in the distorted cell with that orbital filled, since r²SCAN would spread it out, and moves with the valence-band top from r²SCAN to HSE06.", "At a charge of −1, it has 8 O at 2.31 to 2.48 Å, where Hf had 8 O at 2.11 to 2.29 Å. At a charge of +1, it has 8 O at 2.23 to 2.49 Å, where Hf had 8 O at 2.11 to 2.29 Å, and 3 O atoms have moved 0.7 to 1.0 Å off their sites. At a charge of 0 the defect has the localised hole. It is shared by two O, which close from 2.30 to 2.15 Å and hold 44% and 28% of its orbital.", "At a charge of 0 the defect can capture an electron from the conduction-band bottom, which frees 3.37 eV. The atoms then move, by 3.0 amu^½ Å in mass-weighted distance, and give 1.20 eV to phonons, so the emission peaks at 2.17 eV. Of that relaxation, 0.26 eV is the correction for the cell's size, mostly for the ions' polarisation beyond it. The motion and its forces are only those within the cell. By the forces that set off that motion, the phonons' mean energy is 62 meV, and so the Huang–Rhys factor is 19. That makes the band 0.64 eV wide at half its height in the cold, and 0.70 eV at 300 K. The two states' parabolas cross 0.98 eV up, which is the classical barrier to capture without light. Any error in HSE06's gap passes into these energies. Stiff modes rule the phonons' mean energy, so the Huang–Rhys factor is a lower bound. This isn't the light of a transition within Pm's own d or f shells, which wasn't calculated. The electron is taken from its band's edge, though by this method it first traps itself in this crystal, by 0.57 eV, which would lower the zero-phonon line by as much. In our tests in GaN, this method's emission peaks were 0.15 to 0.9 eV too low.", "By this method a hole also traps itself in the perfect crystal, by 0.54 eV, so no more than the rest of its depth binds it to the defect.", "These numbers aren't settled, and are only for information. Counted from the valence-band top, the runs put the level (+1/0) at 0.35 eV.", "O₂ is taken as no richer than at 1000 K and 1 bar, and all else is at 0 K. With the Fermi level less than 0.50 eV below the conduction-band bottom its energy is below zero, so it would form until it had pushed the Fermi level back.", "Another form of this crystal is 3 meV per atom lower, so this one may be unstable to a distortion that this supercell can't hold."]}, "run_times": {"this_property": ["Our DFT code, r²SCAN single point (22 atoms, 36 k-points): 14 s on 4 vCPUs (AMD EPYC).", "Our DFT code, HSE06 single point with band energies (22 atoms, 3×3×3 k-mesh, bands at 3 k-points): 88 s on 16 vCPUs (AMD EPYC).", "Our DFT code, r²SCAN single point with band energies (22 atoms, 75 k-points, bands at 4 k-points): 17 s on 4 vCPUs (AMD EPYC).", "Our DFT code, r²SCAN DFPT Γ-point phonons, permittivity and Born charges with their ground state (22 atoms, 36 k-points, further k-points of its own for the field's response): 57 s on 16 vCPUs (AMD EPYC).", "pydefect, finite-size charge corrections, 15 runs: 2 to 5 s each on 4 vCPUs (AMD EPYC), summing to 53 s.", "Its runs, timed or not, include those on the perfect crystal, and any on an element, but not those behind its hull of competing phases."]}}